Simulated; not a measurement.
{"material": "amorphous SiO₂/largely crystalline HfO₂ with an oxide layer of 75% Ca and 25% Nb", "family": "dipole layers between amorphous silica and largely crystalline hafnia", "design": {"dopant": "Nb", "codopant": "Ca", "share": 75}, "added_cations_1e14_per_cm2": {"Ca": 5.44, "Nb": 1.81}, "method": "Learned potentials made this structure. NEP89 quenched the two films, and PET-MAD relaxed them, and then, with every mass set to 25 u, melted the middle of the stack at 5000 K, held it at 3200 K for 4.5 ps, cooled it to 1400 K in 9 ps and then to 100 K, and relaxed it. r²SCAN at 500 eV (PAW, Γ point, dipole correction) then relaxed it for up to 12 steps, towards 0.12 eV/Å. Atoms tagged 0 stayed where the potentials put them, and those tagged 2 moved as one body. The undoped stacks' and crystalline oxides' values were calculated beforehand in the DFT code, with the same PAW files. A threshold shift is the vacuum step of a blank, which is the same stack with a layer of HfO₂, less this stack's.", "check_against_measurements": "This method missed its check: for six elements, differences between mean shifts were 0.32 V off, where 0.25 was allowed and predicting no change gives 0.44. That supports a large change's direction, and not its size. The other quantities are unchecked. No measured shift was compared for Ca. No measured shift was compared for Nb.", "limits": "There is no silicon channel, gate metal or fixed charge, and the layer was put at the interface by hand. The potentials have no explicit long-range electrostatics. PET-MAD's energies favour large dipoles more than r²SCAN's do, so it probably exaggerates differences between layers. The slab's free faces can set its gap. The melt's height is fixed by an assumed volume for each oxide, which the added thickness mostly repeats.", "note": "This is one small glass. Its step scatters from glass to glass by 0.6 to 1.2 V, depending on the layer, so only the mean of many is a prediction. A state's shares are as the DFT code divides it among the atoms, and another division would give other shares.", "zero_of_the_shifts": "The blank only adds HfO₂ to HfO₂, which should shift nothing, yet its vacuum step lies 0.26 ± 0.05 V from that of the stack with no layer, for an unknown cause. So the zero of these shifts is unsure by about that much, and those from the blank were mostly more negative than the measured ones.", "threshold_shift_of_all_cells_V": {"mean": -0.777, "standard_error": 0.077, "cells": 128, "mean_from_the_stack_with_no_layer": -0.513}, "r2SCAN": {"vacuum_step_hafnia_less_silica_eV": -0.354, "slab_gap_eV": 3.588, "highest_filled_state_shares": {"Si": 0.04, "O": 0.94, "Hf": 0.01, "Ca": 0.01, "Nb": 0.0}, "lowest_empty_state_shares": {"Si": 0.18, "O": 0.45, "Hf": 0.01, "Ca": 0.02, "Nb": 0.34}, "threshold_shift_V": -1.262, "largest_force_left_eV_per_angstrom": 0.096, "dopants": {"Ca": {"effective_coordination_number": 5.1, "oxygen_bond_angstrom": 2.361, "share_of_its_oxygens_on_Si": 0.5, "share_of_its_oxygens_on_Hf": 0.64}, "Nb": {"effective_coordination_number": 4.44, "oxygen_bond_angstrom": 1.924, "share_of_its_oxygens_on_Si": 0.78, "share_of_its_oxygens_on_Hf": 0.22}}, "Si_O_Si_bridges": 39, "oxygens_on_one_Si": 19, "O_O_bonds": 0}, "structure_from_the_learned_potentials": {"cell_angstrom": [10.5, 10.5, 29.0], "elements": "Si O Si O O O O O O Si O O O O Si Si O Si O Si O O O O Si O Si Si O O Si O O Si Si Si O O O Si O Si O O O Si Si Si Si O O O O O O O O O O O Si Si O O Si O O Si O O O O Hf O O O O O O O O O O O Hf Hf Hf O Hf O O O O O Hf Hf O O Hf O Hf O O O Hf O O O O Hf Hf O O Hf O O O O Hf Hf O O Hf Hf O O Hf O O Hf O O O Hf Hf O O O Hf O Hf O Hf O O Ca Ca Ca O Ca O O O O O Nb Ca O Nb O O O Ca", "tags": "1110101011001010111000011000011000001001101011011110011011100010000111001111212221121112122211122121222212112221222121112112111221111221122122221111111111111111111", "positions_angstrom": [[6.561, 9.323, 13.991], [10.396, 0.793, 10.276], [5.41, 7.734, 16.248], [9.895, 1.526, 6.272], [5.378, 0.774, 11.157], [2.95, 8.216, 5.55], [6.034, 7.939, 14.721], [3.954, 6.67, 8.975], [8.823, 1.349, 12.404], [1.912, 2.385, 12.122], [7.539, 0.433, 5.504], [5.524, 9.154, 5.475], [1.606, 5.865, 14.986], [8.316, 4.594, 7.916], [6.13, 9.865, 10.948], [4.426, 3.384, 8.798], [3.451, 2.095, 12.507], [7.17, 4.68, 9.033], [1.87, 2.462, 10.498], [0.412, 2.685, 6.815], [1.203, 8.597, 7.462], [1.874, 0.763, 8.44], [1.94, 2.366, 6.399], [7.266, 5.158, 10.481], [10.259, 6.288, 15.41], [10.326, 4.081, 6.25], [7.068, 9.426, 5.945], [8.041, 10.284, 8.545], [0.317, 2.795, 8.444], [5.219, 8.773, 10.156], [6.04, 3.185, 14.42], [9.375, 7.399, 7.496], [2.1, 6.208, 7.044], [9.219, 7.242, 5.878], [4.06, 9.236, 6.205], [2.875, 1.327, 7.25], [0.924, 1.222, 12.64], [3.12, 4.274, 8.47], [8.546, 5.795, 5.553], [10.068, 0.558, 11.888], [8.198, 9.202, 14.145], [1.636, 7.568, 6.272], [6.293, 9.177, 12.393], [5.764, 4.244, 8.445], [5.886, 2.916, 12.768], [4.872, 2.202, 11.724], [8.265, 1.59, 6.381], [4.021, 8.277, 9.22], [1.388, 7.532, 10.414], [4.65, 3.104, 10.378], [7.491, 10.092, 10.056], [0.289, 7.352, 5.345], [3.415, 0.221, 6.206], [5.329, 9.274, 16.905], [2.614, 8.542, 10.026], [9.588, 9.929, 8.209], [10.076, 9.437, 12.156], [5.858, 0.1, 14.622], [1.378, 3.825, 12.688], [7.849, 1.303, 7.959], [10.303, 8.498, 8.259], [2.657, 5.803, 8.519], [1.585, 6.068, 9.695], [7.112, 9.356, 7.577], [8.732, 4.411, 6.372], [4.313, 8.902, 7.756], [8.168, 8.371, 5.344], [0.946, 1.67, 9.441], [1.173, 7.238, 11.979], [0.011, 8.093, 9.791], [4.19, 2.051, 7.895], [7.878, 3.098, 5.879], [3.424, 8.159, 19.792], [2.935, 1.441, 17.383], [0.805, 0.577, 20.022], [4.005, 7.034, 16.071], [0.964, 4.256, 23.655], [9.814, 8.335, 19.328], [4.465, 4.257, 23.655], [0.965, 9.506, 23.656], [9.717, 1.847, 21.646], [4.638, 0.614, 20.022], [5.829, 1.235, 17.838], [7.965, 9.505, 23.655], [6.398, 9.942, 18.631], [4.499, 0.682, 16.079], [6.227, 6.198, 19.211], [4.466, 9.505, 23.655], [0.574, 3.654, 17.044], [6.216, 9.822, 21.836], [6.214, 1.849, 21.646], [9.716, 9.822, 21.835], [2.732, 9.686, 18.905], [10.403, 1.734, 17.675], [9.939, 6.373, 18.999], [2.715, 8.355, 23.226], [4.462, 7.065, 23.593], [0.242, 8.033, 14.918], [9.716, 3.106, 23.228], [2.677, 6.905, 18.592], [4.466, 5.69, 22.125], [7.968, 4.256, 23.656], [7.968, 7.064, 23.596], [4.467, 1.815, 23.602], [9.795, 10.183, 18.931], [2.715, 4.574, 21.837], [8.088, 9.594, 17.573], [10.14, 6.087, 13.593], [9.716, 4.57, 21.833], [6.216, 3.105, 23.229], [9.716, 8.354, 23.227], [7.903, 0.455, 19.821], [0.966, 7.064, 23.6], [4.467, 0.443, 22.13], [2.71, 7.101, 21.642], [3.472, 5.753, 12.978], [0.966, 1.815, 23.601], [0.345, 9.61, 17.26], [9.296, 9.089, 15.95], [2.672, 1.312, 19.334], [2.717, 1.853, 21.647], [6.334, 6.756, 17.251], [5.774, 2.453, 19.486], [2.716, 3.107, 23.23], [6.434, 4.182, 18.718], [0.954, 5.609, 20.036], [1.177, 0.741, 16.173], [6.217, 4.573, 21.837], [6.216, 7.098, 21.644], [2.691, 4.8, 19.206], [5.437, 8.272, 19.37], [8.055, 6.062, 19.923], [3.986, 3.109, 19.484], [7.967, 0.44, 22.128], [0.965, 5.692, 22.126], [2.833, 10.238, 15.509], [1.108, 2.572, 15.432], [7.966, 1.814, 23.598], [0.967, 0.442, 22.129], [9.525, 4.48, 18.229], [7.968, 5.689, 22.126], [9.719, 7.098, 21.644], [6.216, 8.355, 23.226], [2.717, 9.826, 21.838], [1.488, 3.132, 19.239], [2.062, 7.997, 16.631], [6.135, 5.964, 12.622], [3.718, 4.887, 15.475], [9.908, 4.626, 15.636], [9.489, 2.385, 14.238], [8.074, 7.186, 12.306], [4.758, 2.544, 15.243], [9.998, 0.284, 15.154], [7.471, 2.884, 15.057], [2.395, 4.536, 17.286], [9.462, 7.898, 13.116], [9.871, 2.87, 19.721], [4.432, 5.759, 20.039], [1.671, 5.663, 13.125], [5.879, 4.819, 14.571], [8.69, 6.963, 15.53], [0.163, 6.633, 17.094], [7.7, 4.866, 16.326]]}, "structure_after_r2SCAN": {"cell_angstrom": [10.5, 10.5, 29.0], "elements": "Si O Si O O O O O O Si O O O O Si Si O Si O Si O O O O Si O Si Si O O Si O O Si Si Si O O O Si O Si O O O Si Si Si Si O O O O O O O O O O O Si Si O O Si O O Si O O O O Hf O O O O O O O O O O O Hf Hf Hf O Hf O O O O O Hf Hf O O Hf O Hf O O O Hf O O O O Hf Hf O O Hf O O O O Hf Hf O O Hf Hf O O Hf O O Hf O O O Hf Hf O O O Hf O Hf O Hf O O Ca Ca Ca O Ca O O O O O Nb Ca O Nb O O O Ca", "tags": "1110101011001010111000011000011000001001101011011110011011100010000111001111212221121112122211122121222212112221222121112112111221111221122122221111111111111111111", "positions_angstrom": [[6.905, 9.389, 13.938], [10.453, 0.817, 10.295], [5.825, 7.81, 16.201], [9.895, 1.526, 6.272], [5.439, 0.729, 11.145], [2.95, 8.216, 5.55], [6.368, 8.0, 14.65], [3.954, 6.67, 8.975], [8.963, 1.354, 12.461], [2.072, 2.421, 12.076], [7.539, 0.433, 5.504], [5.524, 9.154, 5.475], [1.954, 5.91, 14.922], [8.316, 4.594, 7.916], [6.201, 9.832, 10.95], [4.426, 3.384, 8.798], [3.592, 2.078, 12.487], [7.153, 4.758, 9.013], [1.966, 2.478, 10.454], [0.412, 2.685, 6.815], [1.203, 8.597, 7.462], [1.874, 0.763, 8.44], [1.94, 2.366, 6.399], [7.216, 5.383, 10.404], [10.653, 6.355, 15.335], [10.326, 4.081, 6.25], [7.068, 9.426, 5.945], [8.041, 10.284, 8.545], [0.317, 2.795, 8.444], [5.264, 8.734, 10.179], [6.349, 3.267, 14.281], [9.375, 7.399, 7.496], [2.1, 6.208, 7.044], [9.219, 7.242, 5.878], [4.06, 9.236, 6.205], [2.875, 1.327, 7.25], [1.058, 1.291, 12.612], [3.12, 4.274, 8.47], [8.546, 5.795, 5.553], [10.195, 0.562, 11.918], [8.524, 9.293, 14.133], [1.636, 7.568, 6.272], [6.52, 9.141, 12.362], [5.764, 4.244, 8.445], [6.079, 2.882, 12.676], [5.005, 2.186, 11.7], [8.265, 1.59, 6.381], [4.056, 8.274, 9.223], [1.424, 7.578, 10.386], [4.719, 3.073, 10.356], [7.539, 10.074, 10.05], [0.289, 7.352, 5.345], [3.415, 0.221, 6.206], [5.787, 9.356, 16.836], [2.641, 8.584, 9.974], [9.588, 9.929, 8.209], [10.288, 9.457, 12.153], [6.2, 0.188, 14.516], [1.636, 3.896, 12.616], [7.849, 1.303, 7.959], [10.303, 8.498, 8.259], [2.657, 5.803, 8.519], [1.592, 6.097, 9.688], [7.112, 9.356, 7.577], [8.732, 4.411, 6.372], [4.313, 8.902, 7.756], [8.168, 8.371, 5.344], [0.98, 1.691, 9.446], [1.324, 7.308, 11.957], [0.024, 8.102, 9.789], [4.19, 2.051, 7.895], [7.878, 3.098, 5.879], [3.921, 8.242, 19.704], [3.364, 1.55, 17.288], [1.344, 0.654, 19.924], [4.425, 7.088, 16.065], [1.503, 4.335, 23.561], [10.422, 8.46, 19.278], [5.004, 4.335, 23.562], [1.504, 9.584, 23.562], [10.256, 1.926, 21.552], [5.195, 0.695, 19.916], [6.314, 1.328, 17.723], [8.504, 9.583, 23.561], [6.871, 10.042, 18.553], [4.928, 0.77, 16.02], [6.732, 6.296, 19.126], [5.005, 9.583, 23.562], [1.033, 3.714, 16.987], [6.755, 9.901, 21.742], [6.753, 1.928, 21.552], [10.255, 9.9, 21.741], [3.29, 9.777, 18.793], [10.859, 1.817, 17.602], [10.436, 6.487, 18.976], [3.254, 8.433, 23.132], [5.001, 7.143, 23.499], [0.665, 8.096, 14.8], [10.255, 3.184, 23.134], [3.103, 7.008, 18.54], [5.005, 5.768, 22.032], [8.506, 4.334, 23.562], [8.507, 7.142, 23.502], [5.006, 1.894, 23.509], [10.298, 10.293, 18.854], [3.254, 4.653, 21.743], [8.574, 9.636, 17.522], [10.474, 6.057, 13.547], [10.255, 4.648, 21.739], [6.755, 3.183, 23.135], [10.255, 8.433, 23.133], [8.41, 0.549, 19.733], [1.504, 7.142, 23.506], [5.006, 0.521, 22.036], [3.249, 7.179, 21.548], [3.749, 5.88, 12.864], [1.505, 1.893, 23.508], [0.824, 9.716, 17.165], [9.76, 9.158, 15.887], [3.198, 1.395, 19.244], [3.256, 1.931, 21.554], [6.804, 6.844, 17.152], [6.302, 2.55, 19.373], [3.254, 3.185, 23.136], [6.944, 4.285, 18.595], [1.473, 5.686, 19.964], [1.622, 0.829, 16.071], [6.756, 4.651, 21.744], [6.755, 7.176, 21.55], [3.189, 4.88, 19.118], [5.944, 8.345, 19.269], [8.564, 6.184, 19.834], [4.512, 3.195, 19.375], [8.506, 0.518, 22.034], [1.504, 5.77, 22.032], [3.272, 10.31, 15.443], [1.517, 2.666, 15.331], [8.505, 1.892, 23.504], [1.506, 0.521, 22.035], [10.099, 4.595, 18.22], [8.507, 5.768, 22.032], [10.258, 7.176, 21.55], [6.754, 8.434, 23.132], [3.256, 9.905, 21.745], [2.004, 3.204, 19.143], [2.48, 8.087, 16.576], [6.258, 6.237, 12.556], [4.07, 4.972, 15.363], [10.278, 4.718, 15.652], [9.822, 2.432, 14.211], [8.341, 7.178, 12.306], [5.117, 2.64, 15.182], [10.402, 0.361, 15.094], [7.797, 3.022, 14.906], [2.824, 4.663, 17.204], [9.725, 7.871, 13.124], [10.393, 2.971, 19.664], [4.944, 5.853, 19.932], [1.95, 5.73, 13.048], [6.171, 4.902, 14.385], [9.073, 7.066, 15.256], [0.436, 6.86, 16.994], [8.049, 4.99, 16.142]]}, "run_times": ["melt and quench of 2 cells with the learned potential PET-MAD, 64 runs (163 atoms): 3,437 to 7,328 s each on 4 vCPUs (AMD EPYC).", "r²SCAN relaxation, 128 runs (163 atoms): 124 to 927 s each on 16 vCPUs (AMD EPYC, Intel Xeon).", "HSE06 single point, 4 runs (163 atoms): 582 to 1,084 s each on 16 vCPUs (AMD EPYC, Intel Xeon)."]}